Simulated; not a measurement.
{"step": "BH2OH* → BH2* + OH*", "face": "W(110)", "about": "Part of a network of reactions for the thermal atomic layer deposition of W on itself. The slab was cut from the crystal at rev-vdW-DF2's lattice (a = 3.172 Å), and is 6.7 Å thick, with its lowest 50% of atoms held. In rev-vdW-DF2's tests of this slab with Cl, CO and an adatom, a finer k-mesh than the energies' moved an energy of adsorption by up to 0.04 eV (2.1%), a wider cell (where the site was the same) by 0.010 eV (0.5%), and more held layers by 0.02 eV (0.8%), where the percentages are of those energies' mean size.", "method": "Plane-wave PAW DFT in our DFT code. rev-vdW-DF2 made the structures and vibrations, from starts that learned potentials proposed, and r²SCAN+rVV10, optB88-vdW and RPBE are single points on those structures. optB88-vdW is close kin to rev-vdW-DF2, so their agreement shows little, and RPBE has no dispersion, so it binds large fragments too weakly. A star marks what is adsorbed. Each fragment is alone in its cell on a clean face, where a film that grows is crowded and rough. Energies are electronic, with no zero-point energy unless they say so. The slab is W64, with its lowest 32 atoms held, in a cell of 1.14 nm² by 22.5 Å, with a dipole correction. Its k-mesh is 3×3 for structures and 3×3 for energies, which are extrapolated from a Gaussian smearing of 0.2 eV. Each energy had a search for lower electronic states. rev-vdW-DF2's also tested for a magnet, and the other methods have spin only where it found one. Wavenumbers are with the slab held still, so by the reduced mass the stretch of a bond to one of its atoms is too low, by up to about half where that atom is much the lighter. Reactants and products are each at their lowest found, and apart, from runs that aren't among those timed here. Free molecules and solids were relaxed in rev-vdW-DF2 too, in cells and meshes of their own, and each method has one cutoff for them and the slab. Atoms count as bonded within 1.22 times the sum of their covalent radii plus 0.1 Å, and hollows of different stacking aren't told apart.", "search": "The learned potential PET-MAD began 18 scans and 40 guesses with the bonds half made, and refined the lowest, which it also tried at 24 other places. Another learned potential climbed from 32 copies of the lowest tops. DFT tried 3 of the lowest paths, and a lower one may exist. Moves between sites and conformers are taken to be faster than the step. One calculator jumped between all these structures, which is the likely cause of any warning on its trajectory's energy.", "known_errors": ["Against 15 barriers of small molecules on Ru, Rh, Ir and NiAl, derived from measurements (three are those of functionals that match molecular beams, one of them RPBE), the mean absolute error was 0.41 eV (46% of the mean size) in rev-vdW-DF2, 0.50 (55%) in r²SCAN+rVV10, 0.35 (39%) in optB88-vdW and 0.16 (18%) in RPBE. On average rev-vdW-DF2 put the 7 from the gas 0.56 eV (77%) too low, the 5 splittings on the surface 0.29 eV (31%) too low and the 3 recombinations 0.28 eV (22%) too high. In rev-vdW-DF2, 29 differences between them of over 0.2 eV (0.87 on average) were 58% off, and 86% had the right sign. So rev-vdW-DF2 missed our pass mark (0.2 eV and 25%, with differences under 50% off and 85% right in sign). RPBE met it. Trends between faces are barely tested. No measured case had a halogen, a precursor or a large ligand, or was on Mo or a silicide.", "A random 162 steps were searched again on PET-MAD alone, about three times as hard and from another seed. In rev-vdW-DF2 its top was over 0.1 eV lower (about 14% of a typical barrier) in 24, and that much higher in 11. Only 10 of the lower ones were converged saddles that lead to the products, and those were at most 0.5 eV lower.", "As a test of the program alone, VASP made r²SCAN+rVV10 single points on the same structures for 1099 steps of smaller fragments without spin. Its barriers differed from our DFT code's by a mean 0.004 eV (0.6% of their mean size), and by at most 0.03."], "outcome": "The top is a saddle that was converged on DFT's forces, with a negative curvature along its mode. DFT relaxations from its two sides gave the structures before and after it. Those could stop at 0.05 eV/Å, so either may be a shelf and no true minimum.", "top_above_the_reactants_eV": {"rev-vdW-DF2": 0.67, "r²SCAN+rVV10": 0.7, "optB88-vdW": 0.63, "RPBE": 0.72, "range": "0.09 eV, 13% of their mean size (0.07 eV without RPBE)"}, "top_above_the_free_molecule_eV": {"rev-vdW-DF2": -1.67, "r²SCAN+rVV10": -2.01, "optB88-vdW": -1.55, "RPBE": -0.94, "range": "1.07 eV, 69% of their mean size (0.46 eV without RPBE)", "signs": "agree"}, "reaction_energy_eV": {"rev-vdW-DF2": -0.18, "r²SCAN+rVV10": -0.33, "optB88-vdW": -0.17, "RPBE": -0.08, "range": "0.25 eV, 132% of their mean size (0.16 eV without RPBE)", "signs": "agree"}, "rates": {"about": "By transition-state theory, at kT/h over the highest in free energy of the top and the two sides, with no tunnelling, diffusion or count of equivalent paths. Where two fragments meet, a constant is per site, and is to be multiplied by both coverages. The adsorbate's atoms vibrate harmonically on a rigid slab, with imaginary modes and those under 50 cm⁻¹ raised to that, which understates the entropy of what is loosely bound.", "°C": [200, 300, 400], "forward": {"rev-vdW-DF2_zero_point_change_to_the_top_eV": -0.06, "rev-vdW-DF2_prefactor_over_the_top_at_300_°C_per_s": "1.2e+13", "log10_rate_constant_per_s": {"rev-vdW-DF2": [6.5, 7.7, 8.6], "r²SCAN+rVV10": [6.2, 7.5, 8.4], "optB88-vdW": [6.9, 8.1, 8.9], "RPBE": [6.0, 7.3, 8.2], "range": [0.9, 0.8, 0.7], "range_without_RPBE": [0.7, 0.6, 0.5]}}, "backward": {"rev-vdW-DF2_zero_point_change_to_the_top_eV": 0.04, "rev-vdW-DF2_prefactor_over_the_top_at_300_°C_per_s": "4.0e+12", "log10_rate_constant_per_s": {"rev-vdW-DF2": [3.1, 4.8, 5.9], "r²SCAN+rVV10": [1.3, 3.2, 4.6], "optB88-vdW": [3.7, 5.3, 6.3], "RPBE": [3.7, 5.3, 6.3], "range": [2.4, 2.1, 1.7], "range_without_RPBE": [2.4, 2.1, 1.7]}}, "from_the_gas": {"about": "Of an ideal gas that is trapped at every collision, and then either leaves or takes this step, on 15 sites a nm².", "collisions_per_site_and_s_at_10_Pa": [15000.0, 13000.0, 12000.0], "log10_chance_per_collision": {"rev-vdW-DF2": [0.0, 0.0, 0.0], "r²SCAN+rVV10": [0.0, 0.0, 0.0], "optB88-vdW": [0.0, 0.0, 0.0], "RPBE": [0.0, 0.0, 0.0], "range": [0.0, 0.0, 0.0], "range_without_RPBE": [0.0, 0.0, 0.0]}}}, "in_rev-vdW-DF2": {"apart": {"BH2OH*": "B to 3 W; H to 1 W (×2); O to 1 W", "BH2*": "B to 4 W; H to 1 W (×2)", "OH*": "O to 3 W"}, "along_the_path": {"before": {"eV_against_the_top_on_the_structures_mesh": -0.68, "parting_B1–O4_Å": 1.47, "bonded": "B to 3 W; H to 1 W (×2); O to 1 W"}, "top": {"eV_against_the_top_on_the_structures_mesh": 0.0, "parting_B1–O4_Å": 2.06, "bonded": "B to 3 W; H to 1 W; O to 2 W"}, "after": {"eV_against_the_top_on_the_structures_mesh": -0.37, "parting_B1–O4_Å": 3.6, "bonded": "B to 3 W; H to 1 W; O to 2 W"}}, "at_the_top": {"bonds_to_the_slab_Å": {"B1–W(s)": [2.26, 2.33, 2.71], "H2–W(s)": [1.91], "O4–W(s)": [2.15, 2.23]}, "own_bonds_Å": {"B1–H2": 1.29, "B1–H3": 1.2, "O4–H5": 0.98}, "bader_charge_e": -0.96, "bader_charges_e": {"B1": 0.71, "H2": -0.52, "H3": -0.55, "O4": -1.18, "H5": 0.57}, "work_function_eV": {"clean": 5.02, "with_it": 4.71}, "d_band_centre_of_the_bonded_atoms_when_clean_eV": 0.0, "largest_move_of_a_slab_atom_Å": 0.09, "wavenumbers_cm-1": "315i 188 234 330 418 441 600 606 677 711 775 1382 1898 2554 3545", "structure_Å": "B1 0.00 0.00 1.77; H2 -1.22 -0.39 1.91; H3 0.55 -0.02 2.84; O4 -0.72 1.93 1.76; H5 -0.68 2.62 2.45; W(s) -1.29 -0.61 0.01; W(s) 1.48 -0.54 0.05; W(s) 0.59 2.02 0.06; W(s) -2.18 2.07 0.07"}}, "notes": ["No barrier was sought between the gas and its adsorbed state."], "run_times": ["a search for a fragment's poses with the learned potential PET-MAD (69 atoms): 110 s on 16 vCPUs (AMD EPYC).", "a search for a step's saddles with the learned potential PET-MAD (69 atoms): 472 s on 16 vCPUs (AMD EPYC).", "rev-vdW-DF2 search for a saddle and its ends in our DFT code, with the learned potential PET-MAD choosing the steps, 2 runs (69 atoms): 1,006 to 2,325 s each on 16 vCPUs (AMD EPYC, Intel Xeon).", "rev-vdW-DF2 relaxation of a slab in our DFT code (64 atoms): 78 s on 16 vCPUs (Intel Xeon).", "rev-vdW-DF2 single point on a slab in our DFT code, with a search for lower electronic states, 3 runs (64 to 69 atoms): 35 to 653 s each on 16 vCPUs (AMD EPYC).", "r²SCAN+rVV10 single point on a slab in our DFT code, with a search for lower electronic states, 2 runs (64 to 69 atoms): 196 to 251 s each on 16 vCPUs (AMD EPYC, Intel Xeon).", "optB88-vdW single point on a slab in our DFT code, with a search for lower electronic states, 2 runs (64 to 69 atoms): 75 to 110 s each on 16 vCPUs (AMD EPYC).", "RPBE single point on a slab in our DFT code, with a search for lower electronic states, 2 runs (64 to 69 atoms): 36 to 72 s each on 16 vCPUs (AMD EPYC).", "searches for saddles and their ends with a learned potential, and not DFT (69 atoms): 20 s on one shared H100.", "rev-vdW-DF2 force constants of an adsorbate by finite differences in our DFT code (69 atoms): 746 s on 16 vCPUs (AMD EPYC)."]}